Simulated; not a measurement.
{"formula": "SnGe", "space_group": "F-43m", "property": "orbital make-up of the electronic states", "method": {"name": "r²SCAN, with Löwdin's projections of the states", "program": "our DFT code", "known_error": "In our tests on 61 crystals, our DFT code and VASP agreed within 0.05 eV on a centre and 1 point on a share nine times in ten, but another choice of orbitals often changes a share by 10 to 60% of itself, and typically moves a centre by 0.1 eV, or by 0.3 for an early metal's d and 0.7 for a metal's p."}, "notes": ["Our DFT code projects the states on free atoms' orbitals, made orthogonal by Löwdin's method, and our own script averages over energy, so counts and shares are approximate.", "A shell's centre is the mean energy of the middle 80% of its filled states, over all its element's atoms, and its marks are the means around their 10% and 90% points. Its count includes its share of the bonds, so a formally empty shell has one too.", "Energies are from the Fermi level, and states are counted down to −17 eV. A shell may have gaps between its marks, so its centre is a mean and needn't be a level. Weight in a distant band can pull a mark far out, and the centre too.", "Densities of states are of both spins, and are converged to about 5%, except beside narrow peaks and in dips. Those at the Fermi level are averaged over about 0.1 eV, so beside a steep edge they take in its tail.", "The rest of the states lies in shells that aren't named, such as most elements' outer s, or in no orbital, as between the atoms.", "These states are calculated without spin–orbit coupling, which would split Sn 5p.", "The remaining notes are on the crystal's structure and ground state.", "r²SCAN puts grey tin, the reference for Sn, about 0.1 eV per atom too far below white tin, the metal (against the real difference in Mehl et al., arXiv:2010.07168). So a metal's formation energy can be about 0.1 eV too high for each Sn atom, as our fit to measured intermetallics also finds, with a wide scatter. That changes its energy above the hull only where elemental Sn is a competing phase."], "caution": "The crystal's structure or ground state is in some doubt; see the notes after the results.", "values": {"filled_shells": {"Sn 5s": {"electrons_per_atom": 1.3, "centre_eV": -7.99, "lower_mark_eV": -10.9, "upper_mark_eV": -4.5}, "Sn 5p": {"electrons_per_atom": 2.4, "centre_eV": -3.55, "lower_mark_eV": -9.2, "upper_mark_eV": -1.3}, "Ge 4s": {"electrons_per_atom": 1.4, "centre_eV": -9.03, "lower_mark_eV": -11.0, "upper_mark_eV": -5.0}, "Ge 4p": {"electrons_per_atom": 2.8, "centre_eV": -3.22, "lower_mark_eV": -7.6, "upper_mark_eV": -1.2}}, "states_at_the_fermi_level_per_eV_per_atom": 0.003, "mean_states_per_eV_per_atom_in_ranges_from_the_fermi_level": {"−1.5 to 0 eV": 0.26, "−0.3 to 0 eV": 0.044, "0 to 0.3 eV": 0.002, "0 to 1.5 eV": 0.21}, "shares_at_the_fermi_level_percent": {"Ge 4p": 64, "Sn 5p": 34, "the rest": 2}, "states_at_the_fermi_level_per_eV_per_atom_of_its_element": {"Sn 5s": 0.0, "Sn 5p": 0.002, "Ge 4s": 0.0, "Ge 4p": 0.004}}, "structure": {"cell": {"a": 6.129}, "sites": [["Sn", "4a", 0, 0, 0], ["Ge", "4c", 0.25, 0.25, 0.25]], "relaxed_in": "r²SCAN", "starting_structure": "a calculated one from the Alexandria database"}, "ground_state": {"method": "r²SCAN", "program": "our DFT code", "energy_above_hull_meV_per_atom": 30, "magnetic_order": "none"}, "notes_on_the_results": {"notes": ["Within 1.5 eV of the Fermi level the density of states, per eV and atom and averaged over about 0.1 eV, is highest (0.70) at the upper end of that range. Unaveraged, it is under 0.002, as in a gap or a very light band, from about −0.01 to +0.24 eV.", "The remaining notes are on the crystal's structure and ground state.", "Only estimates put some other structures of this formula higher, so one may still be lower. They rest partly on a stored DFT result in our DFT code's r²SCAN+rVV10, shifted by a fit to the scale of our DFT code's r²SCAN, and partly on a structure that a learned potential relaxed, and DFT didn't.", "The ground state's bands, in r²SCAN, touch or overlap only slightly, and that functional can close a real gap."]}, "run_times": {"this_property": ["Our DFT code, r²SCAN single point with density of states (2 atoms, 10×10×10 k-mesh, 19×19×19 k-mesh for the density of states): 10 s on 4 vCPUs (AMD EPYC)."]}}